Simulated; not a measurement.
{"subject": "Segregation of P in place of Al to the metastable form of the coincidence interface of IrAl(110) with O-terminated α-quartz SiO2(0001)", "series": ["Guests in place of Al at the metastable form of the coincidence interface of IrAl(110) with O-terminated α-quartz SiO2(0001), in which the guest changes", "P in place of Al at the interfaces of IrAl (CsCl type), in which the other material or the faces that meet changes"], "method": "Plane-wave PAW r²SCAN, at a cutoff of 570 eV, with no spin–orbit coupling, zero-point energy or entropy. The periodic cell has 228 sites and one guest for every 1.27 nm² of the interface, 8.5 Å from its images. Its size is fixed, and its second interface, whose atoms are held, is 12.9 Å away across the IrAl. The learned potential PET-MAD proposed forms at the interface from 70 starts. r²SCAN relaxed 8 of those forms, mostly the likeliest to be lowest. The perfect crystal, in a cell of 128 sites, was searched likewise. Throughout, the perfect crystal included, the guest replaces one Al atom. It may prefer another sort of site, which isn't compared here. A guest beside a vacancy wasn't tried, and a large one may lie lower there. Nor was it tried on the sites of the SiO2 or inside that, where it may lie lower. Relaxations ran to 0.015 eV/Å, looser than the program's default, on 3 k-points with a Gaussian smearing of 0.25 eV. Each energy is a single point on 19 k-points, at a smearing of 0.15 eV, with a search for lower electronic states, extrapolated to no smearing. In those the program solves a few k-points and interpolates to the rest, which isn't its default, and the search's trials take a coarser mesh. The other cells' meshes are about as dense. The other methods are such single points on r²SCAN's lowest structures, scaled to their own volume of IrAl: PBEsol (510 eV, lengths × 0.9984) and RPBE (510 eV, lengths × 1.0128). Neighbours are an element's atoms up to 1.25 times as far as its nearest. A segregation energy is a form's energy less that of the guest's lowest form in the perfect crystal, so a negative one means that the interface binds it. Whether the guest would dissolve or precipitate isn't tested.", "known_errors": "In our tests on 6 cases at interfaces, twice the area moved the lowest segregation energy by 0.04 eV on average (8% of the mean size, and at most 0.11 eV), and the change in the work of separation by 0.07 eV on average (8% of the mean size, and at most 0.18 eV). Harder searches on other potentials found a form over 0.05 eV lower, in the bulk or at the interface, in none of 20 random cases, and on the faces in 4 of 20. None of those tests had a compound wire or SiO2. Perfect IrAl is barely stable against vacancies, and in r²SCAN slightly unstable. ", "lab_check": "Too few measurements could be compared to pass or fail our segregation energies at interfaces. Against the only one, a loosely measured enthalpy at Al's interface with Al₂O₃, r²SCAN bound the guest too weakly, by 57% of the measured size.", "clean_interface": {"method": "r²SCAN", "surface_cells_of_wire_and_partner": [10, 6], "angle_between_their_shortest_lattice_vectors_deg": 0.0, "wire_strain_percent": 0, "partner_principal_strains_percent": [1.4, -0.6], "wire_thickness_A": 12.9, "partner_thickness_A": 11.5, "wire_atoms_in_a_full_layer": 20, "wire_atoms_added_at_the_interface": 6, "wires_outer_layers": [{"atoms": 6, "spacing_from_the_partners_first_layer_A": 0.52}, {"atoms": 20, "spacing_from_the_partners_first_layer_A": 2.44}], "pairs_across_the_interface": {"Al-O": {"shortest_A": 1.7, "within_2.24_A": {"pairs_per_nm2": 13.4, "mean_A": 1.83}}, "Al-Si": {"shortest_A": 3.05}, "Ir-O": {"shortest_A": 2.27, "within_2.48_A": {"pairs_per_nm2": 0.8, "mean_A": 2.27}}, "Ir-Si": {"shortest_A": 3.68}}, "work_of_separation_J_m2": 6.34, "parted_face": "The faces keep the interface's own arrangement or number of atoms, so they aren't both perfect.", "work_of_adhesion_against_a_perfect_face_J_m2": 5.12, "work_of_parting_one_layer_within_the_wire_J_m2": 3.81, "bonds_that_the_partners_bare_face_formed_A": {"O-O": [1.61, 1.61, 1.61, 1.61, 1.62, 1.62]}, "partner": "Every layer of it has distorted, by 0.19 to 0.88 Å.", "found_by": "learned potentials' searches over translations and the number of the wire's formula units, with the lowest forms relaxed in r²SCAN. The orientation and termination were chosen, and the interface was kept sharp.", "antisites": "The clean interface already has Ir on sites of the crystal's Al (1.3 to 1.4 Å from the plane). Sites here are named by their atoms in the clean cell. So a guest or vacancy in such an atom's place is really on the other sublattice, and its binding includes that antisite's removal, while the other element in its place restores the crystal's order."}, "doubts": ["Some of these results are doubtful; see the notes after them."], "in_the_perfect_crystal": [{"form": "in place of Al", "r²SCAN": {"site_without_the_guest": {"neighbours": "8 Ir at a mean 2.59 Å and 6 Al at a mean 2.99 Å", "Voronoi_volume_A3": 13.4}, "guest_to_neighbours_A": {"Ir": [2.55, 2.55, 2.55, 2.55, 2.55, 2.55, 2.55, 2.55], "Al": [3.03, 3.03, 3.03, 3.03, 3.03, 3.03]}, "guest_Voronoi_volume_A3": 13.1, "largest_move_of_the_host_A": 0.04, "guest_Bader_charge_e": 0.1}}], "at_the_interface": [{"form": "in place of Al, 1.6 Å from the plane", "such_places_per_nm2": 0.79, "r²SCAN": {"site_without_the_guest": {"neighbours": "6 Ir at a mean 2.58 Å, 5 Al at a mean 3.05 Å and 3 O at a mean 3.64 Å", "Voronoi_volume_A3": 17.2}, "guest_to_neighbours_A": {"Ir": [2.37, 2.38, 2.41, 2.43, 2.43, 2.63], "Al": [2.96, 2.99, 3.07, 3.13, 3.56]}, "guest_Voronoi_volume_A3": 15.7, "largest_move_of_the_host_A": 0.19, "guest_Bader_charge_e": 0.06, "segregation_energy_eV": -3.06}}, {"form": "in place of Al, 1.5 Å from the plane", "such_places_per_nm2": 0.79, "r²SCAN": {"site_without_the_guest": {"neighbours": "7 Ir at a mean 2.64 Å and 4 Al at a mean 3.07 Å", "Voronoi_volume_A3": 17.5}, "guest_to_neighbours_A": {"Ir": [2.35, 2.43, 2.48, 2.52, 2.52, 2.63], "Al": [2.97, 3.01, 3.08, 3.28]}, "guest_Voronoi_volume_A3": 16.6, "largest_move_of_the_host_A": 0.22, "guest_Bader_charge_e": 0.01, "segregation_energy_eV": -2.82}}, {"form": "in place of Al, 1.6 Å from the plane", "such_places_per_nm2": 0.79, "r²SCAN": {"site_without_the_guest": {"neighbours": "1 O at a mean 1.94 Å, 4 Ir at a mean 2.65 Å and 3 Al at a mean 2.93 Å", "Voronoi_volume_A3": 16.2}, "guest_off_that_site_A": 0.82, "guest_to_neighbours_A": {"Ir": [2.29, 2.36, 2.4, 2.44, 2.68], "Al": [2.87, 2.99, 3.15, 3.26, 3.29], "O": [3.0]}, "guest_Voronoi_volume_A3": 15.3, "largest_move_of_the_host_A": 0.31, "guest_Bader_charge_e": 0.07, "segregation_energy_eV": -2.58}}, {"form": "in place of Al, 1.3 Å from the plane (the roomiest site)", "such_places_per_nm2": 0.79, "r²SCAN": {"site_without_the_guest": {"neighbours": "8 Ir at a mean 2.75 Å and 4 Al at a mean 3.12 Å", "Voronoi_volume_A3": 18.0}, "guest_off_that_site_A": 1.01, "guest_to_neighbours_A": {"Ir": [2.28, 2.31, 2.31, 2.41], "Al": [2.92, 3.32, 3.35, 3.36]}, "guest_Voronoi_volume_A3": 18.5, "largest_move_of_the_host_A": 0.18, "guest_Bader_charge_e": 0.1, "segregation_energy_eV": -2.43}}, {"form": "in place of Al, on the plane", "such_places_per_nm2": 0.79, "r²SCAN": {"site_without_the_guest": {"neighbours": "2 O at a mean 1.79 Å", "Voronoi_volume_A3": 14.7}, "guest_off_that_site_A": 0.63, "guest_to_neighbours_A": {"O": [1.61], "Ir": [2.18, 2.25, 2.38]}, "guest_Voronoi_volume_A3": 14.2, "largest_move_of_the_host_A": 0.47, "guest_Bader_charge_e": 1.04, "segregation_energy_eV": -2.27}}, {"form": "in place of Al, 0.6 Å from the plane", "such_places_per_nm2": 0.79, "r²SCAN": {"site_without_the_guest": {"neighbours": "1 O at a mean 1.91 Å", "Voronoi_volume_A3": 15.7}, "guest_off_that_site_A": 0.65, "guest_to_neighbours_A": {"O": [1.63]}, "guest_Voronoi_volume_A3": 13.7, "largest_move_of_the_host_A": 0.59, "guest_Bader_charge_e": 0.98, "segregation_energy_eV": -2.2}}], "lowest_form": {"segregation_energy_eV": {"r²SCAN": -3.06, "PBEsol": -2.54, "RPBE": -2.46}, "agreement": "The methods agree on the sign. In r²SCAN, PBEsol and RPBE the interface binds the guest. They span 0.60 eV, or 20% of the largest."}, "cohesion": {"method": "The cell is parted between its two materials by 13 Å of vacuum, with a dipole correction, and relaxed. The change in the work of separation is the guest's energy on the faces less that in its lowest form at the interface (Rice and Wang's measure), so a positive one strengthens it and a negative one embrittles it. This is ideal brittle parting, with no plasticity, and it matters only as far as the guest gathers there. r²SCAN relaxed 4 of the potential's forms on the faces. The two materials stay joined at the cell's second interface.", "lab_check": "This sort missed its lab check, of the sign of a guest's effect on adhesion. With the guest in the lowest form that counted on either face, r²SCAN (in some cases r²SCAN+rVV10) had the right sign in 12 of 13 cases where it lowers a measured adhesion, and in 6 of 11 where it raises one (3 of 11 before we found values on oxides' faces unsound, and stopped counting them). With the guest kept on the wire's face those were 9 of 13 and 9 of 11. Most of the measurements are loose, and a bare face can be far more reactive than a real one.", "doubts": ["The bare oxygen-rich face is far more reactive than a real one, and the lowest way of pairing its oxygens wasn't searched for.", "Some of these results are doubtful; see the notes after them."], "with_the_guest_on_the_face_of_the_wire": {"form": "0.2 Å beneath the outermost plane of the face of IrAl, with one Al site left empty 2.2 Å away", "r²SCAN": {"site_without_the_guest": {"neighbours": "2 Ir at a mean 2.50 Å and 3 Al at a mean 2.90 Å"}, "guest_off_that_site_A": 2.16, "guest_to_neighbours_A": {"Ir": [2.24, 2.3], "Al": [2.46, 3.02]}, "largest_move_of_the_host_A": 0.34, "guest_Bader_charge_e": -0.34, "change_in_work_function_eV": -0.04, "segregation_energy_eV": -5.12}}, "with_the_guest_on_the_face_of_the_other_material": "No value is given. That parting may be the easier one.", "notes_on_the_results": {"doubts": ["In r²SCAN, on the faces, the cell without the guest is magnetic, which may be an artefact.", "The clean IrAl parts more easily within itself, so this isn't where the joint would break, and its own atoms may also gain by staying on the other face.", "So its faces are metastable, and the value of a guest that disturbs them is unsure by up to about 3.0 eV."]}}, "structure": {"about": "The lowest form at the interface, relaxed in r²SCAN, in Å, from the guest outwards. The interface is normal to z.", "cell": [[0.0, 8.467, 0.0], [-14.968, 0.0, 0.0], [-0.596, -0.987, 24.381]], "atoms": "P 0.00 0.00 0.00; Ir 1.29 1.99 0.04; Ir -1.55 1.81 0.05; Ir -1.53 -1.87 0.02; Ir 1.37 -0.03 -2.01; Ir 1.31 -2.05 0.01; Ir -1.60 -0.03 -2.09; Al -0.12 2.11 -2.07; Al -0.11 -2.18 -2.04; Al 2.92 -0.24 0.90; Al -0.06 -2.35 2.08; O 2.34 0.29 2.65; Al -3.47 -0.19 0.77; O 0.31 -1.31 3.37; Al 2.58 2.03 2.14; Al 2.90 2.07 -1.91; Al -0.10 -0.04 -4.10; Si 1.31 -0.18 3.88; Al 2.92 -2.14 -1.94; O -3.22 0.30 2.59; Al -2.96 2.03 2.12; Ir -0.27 4.15 0.43; Al -3.09 2.06 -1.94; Al -3.07 -2.14 -2.02; O 0.47 1.10 4.39; Ir 4.26 1.98 0.23; Ir 4.37 -0.03 -1.97; O -0.40 -3.99 2.64; Ir 1.42 2.06 -4.10; Ir 1.37 4.20 -1.93; Ir 1.42 -2.16 -4.09; Ir 4.43 -2.06 0.11; Ir -1.61 2.08 -4.14; Ir -1.56 4.20 -2.01; Ir -1.60 -2.18 -4.15; Ir -4.58 -0.04 -2.00; Ir -4.51 2.17 0.13; Al 2.94 -0.04 -4.05; Ir -4.54 -2.32 -0.01; Al -2.89 -4.22 0.20; Al 2.95 -4.18 0.19; O -2.42 2.94 3.45; Al -3.11 -0.05 -4.10; O 2.59 2.92 3.59; O 2.22 -0.70 5.11; Si -3.99 -0.23 3.96; Si -1.34 4.03 3.90; O -2.85 -0.68 5.01; O -2.09 -3.12 4.45; Al -0.08 4.19 -4.09; Si 0.20 2.11 5.64; Al 6.02 0.02 0.84; Ir -6.07 -0.05 0.42; O -0.33 3.51 5.05; O -5.00 -1.41 3.58; Ir 1.41 -0.05 -6.17; O 2.87 -3.20 4.67; Ir 4.41 2.08 -4.07; Ir 4.41 -2.17 -4.08; Al -5.67 -2.03 2.13; Ir 4.41 4.19 -1.97; Al 5.23 -2.86 2.33; Ir -1.60 -0.04 -6.21; Si -2.33 -2.07 5.66; O 5.20 -1.59 3.52; Al 2.90 4.19 -4.02; Ir -4.53 4.18 -2.04; Ir -4.58 2.06 -4.13; Al 5.87 2.07 -1.89; Ir -4.59 -2.17 -4.12; Al -0.09 2.07 -6.23; Al 5.91 -2.14 -1.94; Al -0.10 -2.16 -6.23; Al -3.10 4.18 -4.10; O 6.10 0.68 2.62; O -4.79 1.04 4.55; Al -6.04 2.10 -1.98; Si 2.66 -2.07 5.81; Al -6.10 -2.18 -1.94; O -0.95 -1.81 6.45; Si 3.63 3.89 4.32; O -0.95 1.52 6.61; O 4.93 0.81 4.87; Al 6.05 2.62 2.40; O 1.57 2.34 6.47; Si 5.85 -0.21 4.01; Al 5.90 -0.04 -4.00; Al 2.92 2.07 -6.20; Al 2.91 -2.16 -6.21; Al -3.11 2.07 -6.25; Ir 5.98 4.15 0.42; Al -3.08 -2.16 -6.25; Al -6.08 -0.05 -4.04; O 4.88 -4.36 3.28; Al -6.11 4.12 0.75; O 1.55 -2.54 6.88; O -5.98 -3.81 2.56; Ir 4.42 -0.04 -6.15; Ir 1.42 4.19 -6.16; Ir -1.59 4.17 -6.21; Ir 7.42 -0.04 -1.94; O -3.48 2.38 6.40; Ir 7.37 -2.15 0.12; Ir -4.58 -0.06 -6.20; Ir 7.48 2.05 0.02; O 4.30 3.28 5.65; Si -4.93 2.16 5.71; Si 0.09 -2.38 7.55; O 4.03 -1.81 6.59; Si -2.34 1.78 7.38; O -3.45 -2.63 6.67; Si 4.93 1.86 6.10; O -5.46 3.50 4.98; Al 5.92 4.19 -4.04; Si 2.48 1.85 7.71; Al -0.07 -0.07 -8.31; O 3.94 1.32 7.26; Al -6.08 4.19 -4.05; O -2.77 0.35 7.99; O 1.77 0.60 8.40; Ir 1.41 2.08 -8.26; O 7.33 2.87 3.56; Ir 4.40 4.19 -6.15; Ir 1.40 -2.17 -8.27; Ir 7.39 2.06 -4.08; Si -6.62 4.02 3.96; O 7.11 -0.62 4.97; Ir -1.59 2.05 -8.33; Ir -1.60 -2.16 -8.30; Ir 7.40 -2.16 -4.09; Ir 7.39 4.20 -1.99; Al 2.91 -0.04 -8.25; Ir -4.59 4.19 -6.21; Al 5.90 2.08 -6.21; Al 5.92 -2.15 -6.19; O -5.96 -1.79 6.40; O 0.14 -1.38 8.83; Al -6.08 2.08 -6.22; Al -3.09 -0.06 -8.40; O -0.37 -3.83 8.09; Al -6.09 -2.16 -6.24; Si -4.85 -2.37 7.43; O -5.98 1.65 6.84; O -7.37 -3.17 4.62; Al -0.08 4.19 -8.30; O -2.15 2.81 8.61; O 6.41 2.12 6.65; Si 5.12 -2.30 7.66; Si 0.92 -0.17 9.52; Si -7.41 -2.00 5.72; Ir 4.42 -2.14 -8.23; Ir 4.40 2.07 -8.28; Ir 7.39 -0.04 -6.17; O 2.66 3.06 8.76; Ir -4.57 2.06 -8.30; Al 2.92 4.17 -8.28; Ir -4.58 -2.18 -8.32; O 6.53 -2.46 6.89; Al -3.06 4.18 -8.34; O -4.69 -1.30 8.62; Si -3.68 -0.19 9.22; Al 5.91 -0.06 -8.33; O 4.63 -3.67 8.38; Al -6.10 -0.04 -8.26; O -0.09 0.84 10.25; O 5.24 -1.18 8.81; Si -1.30 -4.45 9.25; O -5.32 -3.78 8.05; Ir 1.49 0.19 -10.26; Ir -1.48 0.01 -10.33; Ir 7.40 4.18 -6.16; O -2.26 -3.33 9.87; Al -0.13 2.11 -10.48; Si -7.35 1.82 7.67; O -2.80 -0.85 10.39; O 1.97 -0.73 10.64; O -4.46 1.05 9.83; Al 5.88 4.20 -8.24; O 2.67 -3.22 10.16; Al 2.87 -2.13 -10.40; O -0.35 3.46 10.45; Si 3.63 -4.32 9.46; Ir 4.34 0.07 -10.26; Al -6.06 4.15 -8.39; O 7.27 0.47 8.50; Ir 1.44 4.30 -10.26; Al 0.15 -2.07 -11.04; Al -3.05 1.99 -10.64; Ir 7.38 2.10 -8.27; Ir -1.47 4.43 -10.28; Ir -4.74 0.15 -10.28; Ir 7.40 -2.17 -8.29; Al -3.14 -2.06 -10.71; Si 6.21 -0.14 9.55; Si -0.15 2.09 11.28; O 5.24 0.99 10.18; Si -2.59 -2.29 11.08; Al 2.85 2.23 -11.06; O -7.24 3.05 8.72; Si 2.44 -2.11 11.30; Si -6.17 -4.35 9.30; Ir 4.43 4.43 -10.24; Ir -4.47 4.25 -10.33; O 4.51 3.43 10.63; O -5.23 3.43 10.41; Al 5.81 2.07 -10.52; O 1.92 -1.58 -11.94; Al -6.06 -2.28 -10.44; Si -5.07 1.94 11.02; O -0.74 2.83 -12.02; O -1.34 -2.12 12.12; O 1.23 2.18 12.15; Si 4.96 2.07 11.32; O -6.97 -3.12 9.97; Ir 7.45 0.15 -10.26; Al 5.64 -1.96 -11.22; O 6.96 -0.88 10.76; O -3.84 -2.80 11.94; O -3.53 3.02 -12.02; O 3.79 -1.96 12.18; O 4.43 2.61 -11.93; Al -6.45 2.26 -11.25; O -6.45 1.32 11.51; Ir 7.26 4.35 -10.27; O -5.98 -1.20 -11.86; O 6.15 -3.20 11.84; Si -7.59 -2.36 11.24; O 6.80 3.00 -11.96"}, "notes_on_the_results": {"doubts": ["The clean interface is only metastable. ", "In r²SCAN, at the interface, the cell without the guest is magnetic, which may be an artefact."]}, "run_times": ["relaxations with the learned potential PET-MAD, which propose the guest's sites, 3 runs (128 to 228 atoms): 77 to 1,082 s each on 16 vCPUs (AMD EPYC, Intel Xeon).", "r²SCAN relaxation, 2 runs (128 atoms): 139 to 204 s each on 8 vCPUs (AMD EPYC).", "r²SCAN single point, with a search for lower electronic states, in the DFT code, 3 runs (128 to 228 atoms): 34 to 249 s each on one H200.", "r²SCAN single point, with a search for lower electronic states, in the DFT code (128 atoms): 346 s on 16 vCPUs (AMD EPYC).", "PBEsol stresses of the perfect crystal, for its lattice, in the DFT code (2 atoms): 8 s on 16 vCPUs (AMD EPYC).", "PBEsol single point, with a search for lower electronic states, in the DFT code, 2 runs (128 atoms): 143 to 182 s each on 16 vCPUs (AMD EPYC, AMD EPYC 9755).", "RPBE stresses of the perfect crystal, for its lattice, in the DFT code (2 atoms): 8 s on 16 vCPUs (AMD EPYC).", "RPBE single point, with a search for lower electronic states, in the DFT code (128 atoms): 174 s on 16 vCPUs (Intel Xeon).", "RPBE single point, with a search for lower electronic states, in the DFT code, 3 runs (128 to 228 atoms): 27 to 86 s each on one H200.", "r²SCAN relaxation, 2 runs (228 atoms): 20 to 34 s each on one H200.", "r²SCAN relaxation, 16 runs (228 atoms): 319 to 1,591 s each on 16 vCPUs (AMD EPYC, AMD EPYC 9755, AMD EPYC 9R45, Intel Xeon, Intel Xeon 6975P-C).", "r²SCAN single point, with a search for lower electronic states, in the DFT code, 6 runs (228 atoms): 751 to 2,389 s each on 32 vCPUs (AMD EPYC 9755, Intel Xeon).", "PBEsol single point, with a search for lower electronic states, in the DFT code (228 atoms): 615 s on 32 vCPUs (Intel Xeon).", "PBEsol single point, with a search for lower electronic states, in the DFT code, 2 runs (228 atoms): 28 to 55 s each on one H200.", "RPBE single point, with a search for lower electronic states, in the DFT code (228 atoms): 548 s on 32 vCPUs (Intel Xeon).", "r²SCAN relaxation, 2 runs (228 atoms): 25 to 40 s each on one H100.", "r²SCAN single point, with a search for lower electronic states, in the DFT code, 3 runs (228 atoms): 167 to 225 s each on one H100.", "PBEsol single point, with a search for lower electronic states, in the DFT code, 3 runs (228 atoms): 45 to 51 s each on one H100.", "RPBE single point, with a search for lower electronic states, in the DFT code, 3 runs (228 atoms): 52 to 62 s each on one H100."]}